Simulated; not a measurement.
{"step": "Hf(N(CH3)2)(NH3)* → Hf(N(CH3)2)* + NH3*", "face": "HfN(100)", "about": "Part of a network of reactions for the thermal atomic layer deposition of HfN on itself. The slab was cut from the crystal at rev-vdW-DF2's lattice (a = 4.529 Å), and is 6.9 Å thick, with its lowest 50% of atoms held and Hf and N outermost. In rev-vdW-DF2 it had the lowest surface energy of 6 endings with the film's own formula, of 6 low-index faces that aren't polar, each in its smallest cell. In rev-vdW-DF2's tests of this slab with Cl, CO and an adatom, a finer k-mesh than the energies' moved an energy of adsorption by up to 0.02 eV (1.1%), a wider cell (where the site was the same) by 0.01 eV (0.6%), and more held layers by 0.07 eV (3.0%), where the percentages are of those energies' mean size. Its low work function can bring the program's warning of density in the vacuum, but 7.5 Å more vacuum moved the energies of NH₃, NH₂ and Br by at most 0.001 eV (0.1% of their binding). Vibrations are taken on a rigid slab, so by the reduced mass the stretch of a bond to one of its N, other than H's, can be a quarter or more too low.", "method": "Plane-wave PAW DFT in our DFT code. rev-vdW-DF2 made the structures and vibrations, from starts that learned potentials proposed, and r²SCAN+rVV10, optB88-vdW and RPBE are single points on those structures. optB88-vdW is close kin to rev-vdW-DF2, so their agreement shows little, and RPBE has no dispersion, so it binds large fragments too weakly. A star marks what is adsorbed. Each fragment is alone in its cell on a clean face, where a film that grows is crowded and rough. Energies are electronic, with no zero-point energy unless they say so. The slab is Hf40N40, with its lowest 40 atoms held, in a cell of 1.03 nm² by 25 Å, with a dipole correction. Its k-mesh is 2×2 shifted for structures and 3×3 for energies, which are extrapolated from a Gaussian smearing of 0.2 eV. Each energy had a search for lower electronic states. rev-vdW-DF2's also tested for a magnet, and the other methods have spin only where it found one. Wavenumbers are with the slab held still, so by the reduced mass the stretch of a bond to one of its atoms is too low, by up to about half where that atom is much the lighter. Reactants and products are each at their lowest found, and apart, from runs that aren't among those timed here. Atoms count as bonded within 1.22 times the sum of their covalent radii plus 0.1 Å, and hollows of different stacking aren't told apart.", "search": "The learned potential PET-MAD began 18 scans and 40 guesses with the bonds half made, and refined the lowest, which it also tried at 24 other places. Another learned potential climbed from 32 copies of the lowest tops. DFT tried 3 of the lowest paths, and a lower one may exist. Moves between sites and conformers are taken to be faster than the step. One calculator jumped between all these structures, which is the likely cause of any warning on its trajectory's energy.", "known_errors": ["Against 15 barriers of small molecules on Ru, Rh, Ir and NiAl, derived from measurements (three are those of functionals that match molecular beams, one of them RPBE), the mean absolute error was 0.41 eV (46% of the mean size) in rev-vdW-DF2, 0.50 (55%) in r²SCAN+rVV10, 0.35 (39%) in optB88-vdW and 0.16 (18%) in RPBE. On average rev-vdW-DF2 put the 7 from the gas 0.56 eV (77%) too low, the 5 splittings on the surface 0.29 eV (31%) too low and the 3 recombinations 0.28 eV (22%) too high. In rev-vdW-DF2, 29 differences between them of over 0.2 eV (0.87 on average) were 58% off, and 86% had the right sign. So rev-vdW-DF2 missed our pass mark (0.2 eV and 25%, with differences under 50% off and 85% right in sign). RPBE met it. Trends between faces are barely tested. No measured case had a halogen, a precursor or a large ligand, or was on Mo or a silicide.", "In all 26 whole reactions that were checked against tabulated enthalpies (of metal halides, carbonyls and RuO₄), all four methods put the way from the gaseous precursor to the film too far uphill, by a mean 1.6 to 1.9 eV a molecule (47% to 57% of the mean size). Their spread doesn't show this error, and how it's shared among the steps is unknown.", "A random 162 steps were searched again on PET-MAD alone, about three times as hard and from another seed. In rev-vdW-DF2 its top was over 0.1 eV lower (about 14% of a typical barrier) in 24, and that much higher in 11. Only 10 of the lower ones were converged saddles that lead to the products, and those were at most 0.5 eV lower.", "As a test of the program alone, VASP made r²SCAN+rVV10 single points on the same structures for 1099 steps of smaller fragments without spin. Its barriers differed from our DFT code's by a mean 0.004 eV (0.6% of their mean size), and by at most 0.03."], "outcome": "The top is a saddle that was converged on DFT's forces, with a negative curvature along its mode. DFT relaxations from its two sides gave the structures before and after it. Those could stop at 0.05 eV/Å, so either may be a shelf and no true minimum.", "top_above_the_reactants_eV": {"rev-vdW-DF2": 0.87, "r²SCAN+rVV10": 0.95, "optB88-vdW": 0.86, "RPBE": 1.03, "range": "0.17 eV, 18% of their mean size (0.09 eV without RPBE)"}, "reaction_energy_eV": {"rev-vdW-DF2": 0.1, "r²SCAN+rVV10": 0.03, "optB88-vdW": 0.07, "RPBE": 0.23, "range": "0.20 eV, 186% of their mean size (0.07 eV without RPBE)", "signs": "too near zero to tell"}, "rates": {"about": "By transition-state theory, at kT/h over the highest in free energy of the top and the two sides, with no tunnelling, diffusion or count of equivalent paths. Where two fragments meet, a constant is per site, and is to be multiplied by both coverages. The adsorbate's atoms vibrate harmonically on a rigid slab, with imaginary modes and those under 50 cm⁻¹ raised to that, which understates the entropy of what is loosely bound.", "°C": [200, 300, 400], "forward": {"rev-vdW-DF2_zero_point_change_to_the_top_eV": -0.01, "rev-vdW-DF2_prefactor_over_the_top_at_300_°C_per_s": "1.3e+12", "log10_rate_constant_per_s": {"rev-vdW-DF2": [2.9, 4.5, 5.7], "r²SCAN+rVV10": [2.1, 3.8, 5.1], "optB88-vdW": [3.0, 4.6, 5.7], "RPBE": [1.3, 3.2, 4.5], "range": [1.7, 1.4, 1.2], "range_without_RPBE": [0.9, 0.8, 0.6]}}, "backward": {"rev-vdW-DF2_zero_point_change_to_the_top_eV": -0.04, "rev-vdW-DF2_prefactor_over_the_top_at_300_°C_per_s": "2.3e+12", "log10_rate_constant_per_s": {"rev-vdW-DF2": [4.6, 6.0, 6.9], "r²SCAN+rVV10": [3.0, 4.6, 5.8], "optB88-vdW": [4.3, 5.8, 6.8], "RPBE": [4.3, 5.7, 6.7], "range": [1.6, 1.4, 1.1], "range_without_RPBE": [1.6, 1.4, 1.1]}}}, "in_rev-vdW-DF2": {"apart": {"Hf(N(CH3)2)(NH3)*": "Hf to 4 Hf and 1 N; N to 1 Hf", "Hf(N(CH3)2)*": "Hf to 4 Hf and 1 N; N to 1 Hf", "NH3*": "N to 1 Hf"}, "along_the_path": {"before": {"eV_against_the_top_on_the_structures_mesh": -0.86, "parting_Hf1–N11_Å": 2.33, "bonded": "Hf to 4 Hf and 1 N; N to 1 Hf"}, "top": {"eV_against_the_top_on_the_structures_mesh": 0.0, "parting_Hf1–N11_Å": 2.73, "bonded": "Hf to 4 Hf and 1 N; N to 1 Hf"}, "after": {"eV_against_the_top_on_the_structures_mesh": -0.37, "parting_Hf1–N11_Å": 3.31, "bonded": "Hf to 4 Hf and 1 N; N to 1 Hf (×2)"}}, "at_the_top": {"bonds_to_the_slab_Å": {"Hf1–N(s)": [2.07], "Hf1–Hf(s)": [3.03, 3.08, 3.08, 3.12], "N6–Hf(s)": [2.35]}, "own_bonds_Å": {"Hf1–N6": 2.21, "C2–N6": 1.47, "N6–C7": 1.47, "Hf1–N11": 2.73}, "bader_charge_e": 0.01, "bader_charges_e": {"Hf1": 0.84, "C2": 0.3, "N6": -1.22, "C7": 0.28, "N11": -1.14}, "work_function_eV": {"clean": 2.87, "with_it": 2.57}, "d_band_centre_of_the_bonded_atoms_when_clean_eV": 1.44, "largest_move_of_a_slab_atom_Å": 0.13, "wavenumbers_cm-1": "157i 62 67 77 104 117 128 150 152 162 218 236 257 291 358 395 418 469 878 1022 1058 1095 1106 1139 1195 1361 1384 1408 1429 1436 1453 1559 1564 2803 2818 2856 2880 2938 2991 3148 3294 3369", "structure_Å": "Hf1 0.00 0.00 2.01; C2 3.16 -0.19 2.88; H3 3.08 -0.06 3.98; H4 4.10 -0.76 2.70; H5 3.28 0.80 2.41; N6 2.00 -0.89 2.32; C7 1.87 -2.19 3.01; H8 0.92 -2.68 2.71; H9 2.71 -2.87 2.75; H10 1.86 -2.07 4.11; N11 1.06 2.39 2.79; H12 0.19 2.76 3.20; H13 1.70 2.16 3.56; H14 1.50 3.19 2.29; Hf(s) 0.96 2.06 -0.06; Hf(s) 2.00 -1.02 -0.02; Hf(s) -2.10 1.05 -0.04; Hf(s) -1.10 -2.04 -0.02; N(s) -0.06 0.00 -0.06"}}, "run_times": ["a search for a fragment's poses with the learned potential PET-MAD (94 atoms): 937 s on 16 vCPUs (Intel Xeon).", "a search for a step's saddles with the learned potential PET-MAD (94 atoms): 1,268 s on 16 vCPUs (AMD EPYC).", "rev-vdW-DF2 search for a saddle and its ends in our DFT code, with the learned potential PET-MAD choosing the steps, 2 runs (94 atoms): 1,084 to 3,179 s each on 16 vCPUs (AMD EPYC, Intel Xeon).", "rev-vdW-DF2 relaxation of a slab in our DFT code (80 atoms): 41 s on 16 vCPUs (AMD EPYC).", "rev-vdW-DF2 single point on a slab in our DFT code, with a search for lower electronic states, 3 runs (80 to 94 atoms): 50 to 839 s each on 16 vCPUs (AMD EPYC, Intel Xeon).", "r²SCAN+rVV10 single point on a slab in our DFT code, with a search for lower electronic states, 2 runs (80 to 94 atoms): 185 to 186 s each on 16 vCPUs (AMD EPYC).", "optB88-vdW single point on a slab in our DFT code, with a search for lower electronic states, 2 runs (80 to 94 atoms): 68 to 289 s each on 16 vCPUs (AMD EPYC, Intel Xeon).", "RPBE single point on a slab in our DFT code, with a search for lower electronic states, 2 runs (80 to 94 atoms): 60 to 266 s each on 16 vCPUs (AMD EPYC, Intel Xeon).", "searches for saddles and their ends with a learned potential, and not DFT (94 atoms): 36 s on one shared H100.", "rev-vdW-DF2 force constants of an adsorbate by finite differences in our DFT code, 3 runs (94 atoms): 1,141 to 5,423 s each on 16 vCPUs (AMD EPYC, Intel Xeon)."]}